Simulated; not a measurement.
{"formula": "YNiIr2B", "space_group": "P4/mmm", "property": "orbital make-up of the electronic states", "method": {"name": "r²SCAN, with Löwdin's projections of the states", "program": "our DFT code", "known_error": "In our tests on 61 crystals, our DFT code and VASP agreed within 0.05 eV on a centre and 1 point on a share nine times in ten, but another choice of orbitals often changes a share by 10 to 60% of itself, and typically moves a centre by 0.1 eV, or by 0.3 for an early metal's d and 0.7 for a metal's p."}, "notes": ["Our DFT code projects the states on free atoms' orbitals, made orthogonal by Löwdin's method, and our own script averages over energy, so counts and shares are approximate.", "A shell's centre is the mean energy of the middle 80% of its filled states, over all its element's atoms, and its marks are the means around their 10% and 90% points. Its count includes its share of the bonds, so a formally empty shell has one too.", "Energies are from the Fermi level, and states are counted down to −12 eV, or −17 for Y 4d and B 2p. A shell may have gaps between its marks, so its centre is a mean and needn't be a level. Weight in a distant band can pull a mark far out, and the centre too.", "Densities of states are of both spins, and are converged to about 5%, except beside narrow peaks and in dips. Those at the Fermi level are averaged over about 0.1 eV, so beside a steep edge they take in its tail.", "The rest of the states lies in shells that aren't named, such as most elements' outer s, or in no orbital, as between the atoms. Most metals' empty p shells aren't projected on, so their neighbours' counts and shares take in part of that weight.", "The d shell of Y is wide enough to take in part of the neighbours' states, so its weight in the filled states and at the Fermi level can be too high.", "These states are calculated without spin–orbit coupling, which would split Ir 5d."], "values": {"filled_shells": {"Y 4d": {"electrons_per_atom": 2.1, "centre_eV": -3.3, "lower_mark_eV": -6.1, "upper_mark_eV": -1.4}, "Ni 3d": {"electrons_per_atom": 8.9, "centre_eV": -1.91, "lower_mark_eV": -3.7, "upper_mark_eV": -0.8}, "Ir 5d": {"electrons_per_atom": 8.0, "centre_eV": -3.23, "lower_mark_eV": -5.9, "upper_mark_eV": -1.2}, "B 2p": {"electrons_per_atom": 2.7, "centre_eV": -5.19, "lower_mark_eV": -7.2, "upper_mark_eV": -2.2}}, "states_at_the_fermi_level_per_eV_per_atom": 0.15, "mean_states_per_eV_per_atom_in_ranges_from_the_fermi_level": {"−1.5 to 0 eV": 0.81, "−0.3 to 0 eV": 0.13, "0 to 0.3 eV": 0.26, "0 to 1.5 eV": 0.38}, "shares_at_the_fermi_level_percent": {"Ni 3d": 44, "Ir 5d": 24, "B 2p": 10, "Y 4d": 5, "the rest": 17}, "states_at_the_fermi_level_per_eV_per_atom_of_its_element": {"Y 4d": 0.035, "Ni 3d": 0.34, "Ir 5d": 0.094, "B 2p": 0.08}}, "structure": {"cell": {"a": 4.177, "c": 4.06}, "sites": [["Y", "1a", 0, 0, 0], ["Ni", "1c", 0.5, 0.5, 0], ["Ir", "2e", 0, 0.5, 0.5], ["B", "1d", 0.5, 0.5, 0.5]], "relaxed_in": "r²SCAN", "starting_structure": "a calculated one from the Alexandria database"}, "ground_state": {"method": "r²SCAN", "program": "our DFT code", "energy_above_hull_meV_per_atom": 51, "magnetic_order": "none"}, "notes_on_the_results": {"notes": ["Within 1.5 eV of the Fermi level the density of states, per eV and atom and averaged over about 0.1 eV, is highest (2.32) at the lower end of that range. Within 1.5 eV of the Fermi level it is lowest (0.100) at −0.10 eV."]}, "run_times": {"this_property": ["Our DFT code, r²SCAN single point with density of states (5 atoms, 9×9×9 k-mesh, 16×16×16 k-mesh for the density of states): 26 s on 4 vCPUs (AMD EPYC)."]}}